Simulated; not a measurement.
{"formula": "InSbS", "space_group": "C2/m", "property": "vacancy", "of": {"defect": "In vacancy", "charge": 0}, "method": {"name": "r²SCAN+rVV10 supercell, relaxed in a fixed cell", "program": "dft", "known_error": "In 25 pure metals the vacancy's energy was 0.3 eV from the measured one on average and up to 1.1 eV off, and five vacancies other than O's in compounds with a gap were 0.2 to 1.1 eV too low; no alloy or metallic compound was checked, and of magnetic compounds only two oxides, whose O vacancies were 0.3 and 0.9 eV too high."}, "notes": ["It is in a supercell of 60 atoms that repeats every 12.2 Å.", "In the compound the chemical potential of In is at most its element's, and wherever it is lower, the vacancy costs less by as much.", "This functional tends to spread holes that may really be localised, with a distortion and a deep level, and no starting structure was made to localise a single one.", "Only the neutral defect was calculated, though in a crystal with a gap a charged one may cost less.", "The values leave out spin–orbit coupling.", "The remaining notes are on the crystal's structure and ground state.", "Without spin–orbit coupling, a narrow gap in r²SCAN+rVV10 of a compound of Sb, Te, Hg or Tl can be too wide as well as too narrow."], "caution": "The crystal's structure or ground state is in some doubt; see the notes after the results.", "structure": {"cell": {"a": 12.235, "b": 3.984, "c": 7.87, "beta": 112.81}, "sites": [["In", "4i", 0.176, 0, 0.1063], ["Sb", "4i", 0.1584, 0, 0.448], ["S", "4i", 0.3891, 0, 0.1122]], "relaxed_in": "r²SCAN+rVV10", "starting_structure": "a calculated one from the Alexandria database"}, "values": {"formation_energy_with_its_atom_put_in_its_element_eV": 2.23, "the_same_with_no_atom_moved_eV": 3.91, "element_as": "fcc In (space group Fm-3m)", "change_of_net_moment_muB": null}, "ground_state": {"method": "r²SCAN+rVV10", "program": "dft", "energy_above_hull_meV_per_atom": 57, "magnetic_order": "none"}, "notes_on_the_results": {"notes": ["Relaxing moves the nearest atoms: 3 S by between 0.22 Å inwards and 0.07 Å outwards; 1 Sb by 1.47 Å inwards. The distances that shorten by 0.4 Å or more, to under 3.6 Å, are 1 S–Sb from 4.55 to 2.55 Å and 2 S–Sb from 4.66 to 3.56 Å.", "It has no moment in this cell, where both spins share an odd number of electrons equally, though a lone vacancy would have at least one unpaired. The crystal's gap in r²SCAN+rVV10 is 1.13 eV, and the vacancy leaves 1.0 holes in the valence band or near it. Electrons or holes crowd the band of so small a cell, and an estimate of that, 0.09 eV, has been taken off the energy.", "A learned potential (PET-OMat) gave DFT its first guess. It also pushed the atoms around this vacancy to look for other minima, and the lowest that it reached in that way led DFT to the form that counts. Such a search can miss a still lower one. From the undistorted crystal, DFT reached the same energy. Also relaxed: the same site from its first guess, 0.71 eV higher (its largest move is Sb's 1.26 Å and its shortest new contact is S–Sb at 2.98 Å).", "The remaining notes are on the crystal's structure and ground state.", "The crystal lies 57 meV per atom above another structure of this formula, one from our own calculations in space group Pnma."]}, "run_times": {"this_property": ["The learned potential PET-OMat, relaxations of a supercell with a vacancy (59 atoms, 1 defect position): 54 s on 16 vCPUs (AMD EPYC).", "r²SCAN+rVV10 relaxation in a fixed cell, 4 runs (4 k-points): from 33 s (59 atoms, 6 steps) to 67 s (59 atoms, 15 steps) on 16 vCPUs (AMD EPYC), summing to 2.8 min.", "r²SCAN+rVV10 single point, 8 runs (59 atoms): from 17 s (4 k-points) to 44 s (4 k-points, spin-polarised) on 16 vCPUs (AMD EPYC), summing to 4.2 min.", "r²SCAN+rVV10 single point, 4 runs: from 7 s (6 atoms, 40 k-points) to 2.6 min (59 atoms, 4 k-points, spin-polarised) on 4 vCPUs, summing to 5.2 min.", "Together these used 2.4 vCPU-hours.", "Its runs, timed or not, include those on the perfect crystal, but not any shared ones behind its element's energy."]}}